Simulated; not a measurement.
{"formula": "ScInO3", "space_group": "P6_3/mmc", "property": "spin–orbit splittings at the band edges", "method": {"name": "r²SCAN with spin–orbit coupling", "program": "dft", "known_error": "In our tests on 11 semiconductors with no atom heavier than tellurium, r²SCAN's split-off energies were typically 5% under the measured ones (in Carrier and Wei, arXiv:cond-mat/0403409), while its gaps are usually too narrow, and its spin splittings have had only one test against measurement (Sakano et al., arXiv:1205.3005)."}, "notes": ["The bands, and so the gap, were made self-consistent with spin–orbit coupling, with no atom moved.", "The crystal has an inversion, which with time reversal keeps every level twofold, so no band's spins are split.", "The remaining notes are on the crystal's structure and ground state.", "The gap in r²SCAN is typically 20 to 30% too narrow, by our tests."], "caution": "The crystal's structure or ground state is in some doubt; see the notes after the results.", "values": {"r²SCAN_gap_without_the_coupling_eV": 2.96, "r²SCAN_gap_with_the_coupling_eV": 2.96, "valence_top_at": "Γ", "conduction_bottom_at": "Γ", "valence_spin_splitting_meV": 0, "valence_spin_splitting_coefficient_α_eV_Å": 0, "conduction_spin_splitting_meV": 0, "conduction_spin_splitting_coefficient_α_eV_Å": 0}, "structure": {"cell": {"a": 3.434, "c": 12.532}, "sites": [["Sc", "2c", "1/3", "2/3", 0.25], ["In", "2a", 0, 0, 0], ["O", "2b", 0, 0, 0.25], ["O", "4f", "1/3", "2/3", 0.0814]], "relaxed_in": "r²SCAN", "starting_structure": "a calculated one from the Alexandria database"}, "ground_state": {"method": "r²SCAN", "program": "dft", "energy_above_hull_meV_per_atom": 89, "magnetic_order": "none"}, "notes_on_the_results": {"notes": ["Without the coupling, neither edge is a threefold level that lies clear of the other bands, so no split-off energy is given.", "The remaining notes are on the crystal's structure and ground state.", "Another structure of this formula, one from OQMD in space group R-3, lies 52 meV per atom below the crystal."]}, "run_times": {"this_property": ["r²SCAN+SOC single point with band energies (10 atoms, 98 k-points, with a search for the band edges over many further k-points): 5 s on 16 vCPUs (AMD EPYC)."]}}